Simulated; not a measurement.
{"formula": "Zn4P6ON12", "space_group": "I-43m", "property": "spin–orbit splittings at the band edges", "method": {"name": "r²SCAN with spin–orbit coupling", "program": "dft", "known_error": "In our tests on 11 semiconductors with no atom heavier than tellurium, r²SCAN's split-off energies were typically 5% under the measured ones (in Carrier and Wei, arXiv:cond-mat/0403409), while its gaps are usually too narrow, and its spin splittings have had only one test against measurement (Sakano et al., arXiv:1205.3005)."}, "notes": ["The bands, and so the gap, were made self-consistent with spin–orbit coupling, with no atom moved.", "The remaining notes are on the crystal's structure and ground state.", "The gap in r²SCAN is typically 20 to 30% too narrow, by our tests."], "structure": {"cell": {"a": 8.023}, "sites": [["Zn", "8c", 0.1483, 0.1483, 0.1483], ["P", "12d", 0.25, 0.5, 0], ["O", "2a", 0, 0, 0], ["N", "24g", 0.1374, 0.1374, 0.4015]], "relaxed_in": "r²SCAN", "starting_structure": "a calculated one from the Materials Project"}, "values": {"r²SCAN_gap_without_the_coupling_eV": 3.52, "r²SCAN_gap_with_the_coupling_eV": 3.52, "valence_top_at": "N", "conduction_bottom_at": "Γ", "valence_spin_splitting_meV": 0, "valence_spin_splitting_coefficient_α_eV_Å": "under 0.05", "conduction_spin_splitting_meV": 0, "conduction_spin_splitting_coefficient_α_eV_Å": "under 0.05"}, "ground_state": {"method": "r²SCAN", "program": "dft", "energy_above_hull_meV_per_atom": 0, "magnetic_order": "none"}, "notes_on_the_results": {"notes": ["Without the coupling, neither edge is a threefold level that lies clear of the other bands, so no split-off energy is given.", "Spins at the valence edge: the band's two branches lie within 1 meV of each other. Near N they have no splitting that is linear in k, or one with a coefficient under 0.05 eV Å.", "Spins at the conduction edge: the band's two branches lie within 1 meV of each other. Near Γ they have no splitting that is linear in k, or one with a coefficient under 0.05 eV Å."]}, "run_times": {"this_property": ["r²SCAN+SOC single point with band energies (23 atoms, 32 k-points, with a search for the band edges): 93 s on 16 vCPUs (AMD EPYC)."]}}